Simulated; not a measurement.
{"formula": "AmNbO4", "space_group": "P2/c", "property": "band gap", "method": {"name": "HSE06, without phonons or spin–orbit coupling", "program": "our DFT code", "known_error": "We have no test on such magnets, and in our tests on four magnetic dioxides of actinides HSE06 missed the measured gap by 0.3 eV on average."}, "notes": ["With americium this gap may depend on the code: in our one test, of its diiodide, VASP's was 0.4 eV narrower than our DFT code's.", "HSE06 with spin–orbit coupling isn't set up here for magnets.", "Spin–orbit coupling, which is left out, splits a partly filled f shell, and may change this gap markedly.", "Coordinates of k are in the reciprocal axes of the conventional cell.", "The remaining notes are on the crystal's structure and ground state.", "Nearly all the compounds of Am from which the hull is built are copies of like elements' compounds, so a missing competing phase is likelier than usual.", "A partly filled 5f shell has several states in r²SCAN, and a calculation can end in one that is up to 0.1 eV per atom above the lowest, with another gap and another ranking of the magnetic orders. In our tests against measurement, r²SCAN bound trivalent americium too weakly, by about 0.8 eV for each Am atom, and tetravalent by 0.4. So it can make americium divalent where it really isn't.", "The ground state's moments on americium are the spins alone, without the orbital moments that spin–orbit coupling brings. In trivalent americium, the usual kind, the orbital moment cancels the spin, so americium may really have no moment.", "r²SCAN puts the filled 5f levels of americium too high and the empty ones too low, so the real gap may be much wider than r²SCAN's, as it was by 1.5 to 2 eV in our tests of three dioxides.", "The ground state's two gaps alone don't show whether spin–orbit coupling has inverted the bands.", "r²SCAN can choose the wrong magnetic order, or give one to a crystal that really has none."], "caution": "The crystal's structure or ground state is in some doubt; see the notes after the results.", "structure": {"cell": {"a": 5.225, "b": 5.543, "c": 5.412, "beta": 95.73}, "sites": [["Am", "2e", 0, 0.2412, 0.25], ["Nb", "2f", 0.5, 0.6983, 0.25], ["O", "4g", 0.2609, 0.0841, 0.6019], ["O", "4g", 0.2698, 0.4419, 0.981]], "relaxed_in": "r²SCAN", "starting_structure": "a guess, made by putting other elements into another crystal's structure, with its cell estimated from like compounds, by learned potentials and a fit to DFT's volumes"}, "values": {"band_gap_eV": 3.36, "gap_type": "direct", "valence_top_at": "Γ", "conduction_bottom_at": "Γ", "least_direct_gap_eV": 3.36, "band_gap_with_spin_orbit_eV": null}, "ground_state": {"method": "r²SCAN", "program": "our DFT code", "energy_above_hull_meV_per_atom": 6, "band_gap_eV": 0.78, "band_gap_with_spin_orbit_eV": 0.44, "magnetic_order": "antiferromagnetic"}, "notes_on_the_results": {"notes": ["The valence bands are as high at the zone-boundary point k = (0, 0.5, 0), to within 0.01 eV.", "The remaining notes are on the crystal's structure and ground state.", "The crystal lies 6 meV per atom above another structure of this formula, one built by analogy with a form of NdNbO₄, in space group C2/c."]}, "run_times": {"this_property": ["Our DFT code, HSE06 single point with band energies, 2 runs (12 atoms, 54 k-points, bands at 7 k-points, spin-polarised): 99 s to 5.2 min each on 16 vCPUs.", "Our DFT code, PBEsol+U single point, 2 runs (12 atoms, 3×3×3 k-mesh, spin-polarised): 14 to 22 s each on 4 vCPUs (Intel Xeon).", "Our DFT code, PBEsol+U search for the lowest filling of the orbitals (12 atoms, 3×3×3 k-mesh, spin-polarised, light settings): 48 s on 4 vCPUs (Intel Xeon).", "Together these used 1.9 vCPU-hours."]}}